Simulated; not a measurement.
{"formula": "Al11O15N", "space_group": "P1", "property": "Seebeck coefficient against doping and temperature", "of": {"carriers": "holes"}, "method": {"name": "Boltzmann equation at a constant relaxation time, on HSE06's bands with spin–orbit coupling, as our own script fitted them to its levels and r²SCAN's", "program": "The DFT code and BoltzTraP2 26.3.1", "known_error": "In our only tests with gaps over 1 eV in r²SCAN, on three oxides and TiCoSb, whose gaps reach 2.2 eV, it fell short of all 14 measured coefficients, typically by a third."}, "notes": ["But for a few atoms, the crystal's cell is nearly 2 copies of a smaller one. The smaller cell's bands and phonon branches are folded into this one's zone, so a gap may be direct, or a state or mode lie at Γ, only by that folding.", "BoltzTraP2 interpolated the bands from 382 k-points that symmetry leaves distinct, and misses further points near the edges by about 1 meV.", "Each mass is that of one parabolic band with as many holes and the same conductivity or Seebeck coefficient.", "While one sign of carrier conducts, the coefficient depends on how the relaxation time changes with energy, and not on its length. The second set of values has scattering in proportion to the density of states, which in doped crystals missed measurements by more, nearly always falling short, and sometimes had the wrong sign.", "The highest power factor is sought among the dopings of 10¹⁷ to 10²¹ per cm³ that give the coefficient the carriers' own sign, and leave the Fermi level within 0.5 eV of the gap.", "Doping only moves the Fermi level in the static crystal's bands, which is crude at 10²¹ per cm³. Phonon drag and polarons are left out, and whether the crystal can be so doped or so heated isn't calculated.", "The remaining notes are on the crystal's structure and ground state.", "The gap in r²SCAN is typically 20 to 30% too narrow, by our tests."], "caution": "Some of these results are doubtful; see the notes after them.", "values": {"net_doping_per_cm3": [1e+18, 1e+19, 1e+20, 1e+21], "seebeck_coefficient_microvolt_per_K": {"300 K": [697, 499, 300, 106], "600 K": [748, 550, 351, 151], "900 K": [784, 585, 387, 189]}, "seebeck_coefficient_with_scattering_by_density_of_states_microvolt_per_K": {"300 K": [669, 471, 273, 75], "600 K": [727, 529, 330, 132], "900 K": [773, 574, 376, 182]}, "seebeck_coefficient_by_axis_microvolt_per_K": {"best conducting": {"300 K": [691, 493, 294, 94], "600 K": [738, 539, 341, 140], "900 K": [776, 577, 379, 182]}, "second": {"300 K": [740, 542, 347, 172], "600 K": [792, 594, 395, 191], "900 K": [807, 609, 410, 208]}, "third": {"300 K": [709, 511, 312, 120], "600 K": [771, 572, 374, 179], "900 K": [820, 622, 424, 231]}}, "conductivity_over_relaxation_time_1e18_per_ohm_m_s": {"300 K": [0.01, 0.1, 0.99, 8.0], "600 K": [0.0062, 0.062, 0.61, 5.2], "900 K": [0.0044, 0.044, 0.43, 3.8]}, "conductivity_over_relaxation_time_by_axis_1e18_per_ohm_m_s": {"best conducting": {"300 K": [0.026, 0.26, 2.5, 20], "600 K": [0.015, 0.15, 1.5, 12], "900 K": [0.01, 0.1, 1.0, 8.6]}, "second": {"300 K": [0.0035, 0.035, 0.35, 3.6], "600 K": [0.0032, 0.032, 0.32, 3.1], "900 K": [0.0027, 0.027, 0.27, 2.5]}, "third": {"300 K": [0.00066, 0.0066, 0.065, 0.55], "600 K": [0.00046, 0.0046, 0.046, 0.41], "900 K": [0.00038, 0.0038, 0.037, 0.35]}}, "fermi_level_below_the_valence_band_top_eV": {"300 K": [-0.16, -0.1, -0.04, 0.04], "600 K": [-0.37, -0.25, -0.13, 0.0], "900 K": [-0.6, -0.42, -0.24, -0.05]}, "conductivity_mass_in_electron_masses": {"300 K": [2.8, 2.8, 2.9, 3.5], "600 K": [4.5, 4.5, 4.6, 5.4], "900 K": [6.4, 6.4, 6.5, 7.4]}, "seebeck_mass_in_electron_masses": {"300 K": [4.8, 4.8, 4.7, 3.9], "600 K": [3.6, 3.6, 3.5, 3.1], "900 K": [3.2, 3.1, 3.1, 2.9]}, "highest_power_factor_over_relaxation_time_1e10_W_per_m_K2_s": {"300 K": 12, "600 K": 13, "900 K": 14}, "doping_at_that_power_factor_per_cm3": {"300 K": 4e+20, "600 K": 6e+20, "900 K": 9e+20}, "seebeck_coefficient_at_that_power_factor_microvolt_per_K": {"300 K": 189, "600 K": 195, "900 K": 196}, "gap_of_these_bands_eV": 5.96}, "structure": {"cell": {"a": 5.58, "b": 5.642, "c": 7.872, "alpha": 89.85, "beta": 88.84, "gamma": 89.77}, "sites": [["Al", "1a", 0, 0, 0], ["Al", "1a", 0.0009, 0.4875, 0.0002], ["Al", "1a", 0.0145, 0.2455, 0.6168], ["Al", "1a", 0.0311, 0.7396, 0.3555], ["Al", "1a", 0.2668, 0.2421, 0.2382], ["Al", "1a", 0.2721, 0.7498, 0.7372], ["Al", "1a", 0.5007, 0.745, 0.1191], ["Al", "1a", 0.5196, 0.236, 0.8568], ["Al", "1a", 0.5343, 0.002, 0.4844], ["Al", "1a", 0.5328, 0.4884, 0.4743], ["Al", "1a", 0.7596, 0.7499, 0.738], ["O", "1a", 0.0163, 0.9745, 0.7453], ["O", "1a", 0.0171, 0.5157, 0.7461], ["O", "1a", 0.035, 0.4869, 0.2278], ["O", "1a", 0.0365, 0.9951, 0.2283], ["O", "1a", 0.242, 0.7405, 0.978], ["O", "1a", 0.2484, 0.2436, 0.9927], ["O", "1a", 0.2812, 0.2465, 0.4818], ["O", "1a", 0.283, 0.7342, 0.4968], ["O", "1a", 0.497, 0.4889, 0.245], ["O", "1a", 0.4975, 0.9958, 0.2508], ["O", "1a", 0.5161, 0.5079, 0.7297], ["O", "1a", 0.7531, 0.2488, 0.4987], ["O", "1a", 0.7619, 0.7383, 0.4896], ["O", "1a", 0.7754, 0.7425, 0.9853], ["O", "1a", 0.7877, 0.2458, 0.972], ["N", "1a", 0.5149, 0.9737, 0.727]], "relaxed_in": "r²SCAN", "starting_structure": "a calculated one from the Materials Project"}, "ground_state": {"method": "r²SCAN", "program": "dft", "energy_above_hull_meV_per_atom": 53, "magnetic_order": "none"}, "notes_on_the_results": {"notes": ["The bands are r²SCAN's, corrected by a fit to HSE06's own levels at 52 k-points. Near the edges the fit misses a point that is left out of it by about 6 meV, on average.", "The bands have a gap of 5.96 eV, against a gap of 5.05 eV in r²SCAN with spin–orbit coupling.", "Within 0.3 eV of their top, the valence bands have maxima at Γ (one valley), at the zone-boundary point k = (0.5, 0, 0.5) (one valley, 0.06 eV lower) and at Γ (one valley, 0.18 eV lower). Here k is in the reciprocal axes of the conventional cell. Valleys with a barrier of under 15 meV between them count as one.", "The values without an axis are for grains of all orientations side by side. In so low a symmetry the axes are the conductivity's principal ones, which are found anew at each doping and temperature. It can conduct under 5% as well along the third as it does at best, so the coefficient there is of little use."]}, "run_times": {"this_property": ["r²SCAN+SOC single point with band energies, 8 runs (27 atoms, 36 k-points): from 20 s (bands at 10 k-points) to 62 s (bands at 80 k-points) on 16 vCPUs (AMD EPYC), summing to 5.9 min.", "Gaussian-process model of a hybrid's correction to the bands, 4 runs: 4 to 9 s each on 4 vCPUs (AMD EPYC), summing to 21 s.", "HSE06+SOC single point with band energies, 3 runs (27 atoms, 18 k-points, light settings): from 3.2 min (bands at 12 k-points) to 3.7 min (bands at 18 k-points) on 16 vCPUs (AMD EPYC), summing to 10 min.", "BoltzTraP2, band interpolation and Boltzmann transport (27 atoms, 12 bands, 382 irreducible k-points): 7 s on 4 vCPUs (AMD EPYC).", "BoltzTraP2, band interpolation and search for valleys (27 atoms, 12 bands, 382 irreducible k-points): 4 s on 4 vCPUs (AMD EPYC).", "Together these used 4.3 vCPU-hours."]}}